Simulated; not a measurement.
{"formula": "Ti3AsN", "space_group": "Cmcm", "property": "orbital make-up of the electronic states", "method": {"name": "r²SCAN, with Löwdin's projections of the states", "program": "our DFT code", "known_error": "In our tests on 61 crystals, our DFT code and VASP agreed within 0.05 eV on a centre and 1 point on a share nine times in ten, but another choice of orbitals often changes a share by 10 to 60% of itself, and typically moves a centre by 0.1 eV, or by 0.3 for an early metal's d and 0.7 for a metal's p."}, "notes": ["Our DFT code projects the states on free atoms' orbitals, made orthogonal by Löwdin's method, and our own script averages over energy, so counts and shares are approximate.", "A shell's centre is the mean energy of the middle 80% of its filled states, over all its element's atoms, and its marks are the means around their 10% and 90% points. Its count includes its share of the bonds, so a formally empty shell has one too.", "What a shell has below the lowest energy that is counted, as in the 2s bands of N, O and F, is left out, so its count can be short.", "Energies are from the Fermi level, and states are counted down to −12 eV, or −17 for As 4s. A shell may have gaps between its marks, so its centre is a mean and needn't be a level. Weight in a distant band can pull a mark far out, and the centre too.", "Densities of states are of both spins, and are converged to about 5%, except beside narrow peaks and in dips. Those at the Fermi level are averaged over about 0.1 eV, so beside a steep edge they take in its tail.", "The rest of the states lies in shells that aren't named, such as most elements' outer s, or in no orbital, as between the atoms. Most metals' empty p shells aren't projected on, so their neighbours' counts and shares take in part of that weight."], "structure": {"cell": {"a": 3.248, "b": 10.305, "c": 7.915}, "sites": [["Ti", "4c", 0, 0.0533, 0.25], ["Ti", "8f", 0, 0.3706, 0.0517], ["As", "4c", 0, 0.745, 0.25], ["N", "4a", 0, 0, 0]], "relaxed_in": "r²SCAN", "starting_structure": "a calculated one, made by putting other elements into a structure from the Materials Project or the Crystallography Open Database and relaxing it with the learned potential PET-OMat"}, "values": {"filled_shells": {"Ti 3d": {"electrons_per_atom": 2.8, "centre_eV": -2.36, "lower_mark_eV": -5.8, "upper_mark_eV": -0.5}, "As 4s": {"electrons_per_atom": 1.5, "centre_eV": -12.41, "lower_mark_eV": -13.1, "upper_mark_eV": -10.2}, "As 4p": {"electrons_per_atom": 3.8, "centre_eV": -4.49, "lower_mark_eV": -6.3, "upper_mark_eV": -2.6}, "N 2p": {"electrons_per_atom": 4.2, "centre_eV": -5.38, "lower_mark_eV": -6.5, "upper_mark_eV": -4.0}}, "states_at_the_fermi_level_per_eV_per_atom": 0.44, "mean_states_per_eV_per_atom_in_ranges_from_the_fermi_level": {"−1.5 to 0 eV": 0.54, "−0.3 to 0 eV": 0.37, "0 to 0.3 eV": 0.63, "0 to 1.5 eV": 0.79}, "shares_at_the_fermi_level_percent": {"Ti 3d": 89, "As 4p": 4, "N 2p": 2, "the rest": 5}, "states_at_the_fermi_level_per_eV_per_atom_of_its_element": {"Ti 3d": 0.65, "As 4s": 0.007, "As 4p": 0.08, "N 2p": 0.046}}, "ground_state": {"method": "r²SCAN", "program": "our DFT code", "energy_above_hull_meV_per_atom": 0, "magnetic_order": "none"}, "notes_on_the_results": {"notes": ["Within 1.5 eV of the Fermi level the density of states, per eV and atom and averaged over about 0.1 eV, is highest (1.14) at +1.30 eV. Within 1.5 eV of the Fermi level it is lowest (0.34) at −0.25 eV."]}, "run_times": {"this_property": ["Our DFT code, r²SCAN single point with density of states (10 atoms, 605 k-points, 3,969-point k-mesh for the density of states): 32 s on 16 vCPUs (AMD EPYC)."]}}